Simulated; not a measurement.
{"formula": "RhPd5Zn6", "space_group": "Cmmm", "property": "electric field gradients and quadrupole couplings", "method": {"name": "r²SCAN", "program": "our DFT code", "known_error": "In our tests on 74 crystals, 83 quadrupole couplings of various elements lay typically 10% from the measured ones, and within 25% four times in five, though small ones can be far off."}, "notes": ["The gradients are for atoms at rest. Vzz is the tensor's principal value of largest size. A coupling is the size of eQVzz/h, for the isotope's tabulated quadrupole moment Q (Stone, IAEA, INDC(NDS)-0833, 2021). A site's number counts its element's sites in the structure's order."], "caution": "Some of these results are doubtful; see the notes after them.", "structure": {"cell": {"a": 4.203, "b": 12.606, "c": 6.241}, "sites": [["Rh", "2a", 0, 0, 0], ["Pd", "2d", 0, 0, 0.5], ["Pd", "4i", 0, 0.3322, 0], ["Pd", "4j", 0, 0.3323, 0.5], ["Zn", "4l", 0, 0.5, 0.2456], ["Zn", "8n", 0, 0.165, 0.2478]], "relaxed_in": "r²SCAN", "starting_structure": "a calculated one from the Alexandria database"}, "values": {"sites": {"Rh": {"Vzz_1e21_V_per_m2": 2.26, "asymmetry": 0.6}, "Pd1": {"Vzz_1e21_V_per_m2": null}, "Pd2": {"Vzz_1e21_V_per_m2": 2.76, "asymmetry": 0.21, "isotope": "105Pd", "quadrupole_coupling_size_MHz": 44.1, "highest_NQR_line_MHz": 13.1}, "Pd3": {"Vzz_1e21_V_per_m2": 1.5, "asymmetry": 0.04, "isotope": "105Pd", "quadrupole_coupling_size_MHz": 23.9, "highest_NQR_line_MHz": 7.18}, "Zn1": {"Vzz_1e21_V_per_m2": 1.14, "asymmetry": 0.35, "Vzz_axis": "along b", "isotope": "67Zn", "quadrupole_coupling_size_MHz": 3.38, "highest_NQR_line_MHz": 0.99}, "Zn2": {"Vzz_1e21_V_per_m2": -1.02, "asymmetry": 0.66, "Vzz_axis": "at 26° to its shortest bond (to Rh)", "isotope": "67Zn", "quadrupole_coupling_size_MHz": 3.01, "highest_NQR_line_MHz": 0.842}}}, "ground_state": {"method": "r²SCAN", "program": "our DFT code", "energy_above_hull_meV_per_atom": 1, "magnetic_order": "none"}, "notes_on_the_results": {"notes": ["In 10²¹ V/m², Vzz comes out as −0.41 (asymmetry 0.19) at Pd1. That isn't given as a value, since it changes much with the k-points.", "At Zn1, a coarser mesh of k-points changes the gradient by 9%.", "The gradient at Pd2 and Pd3 is what is left of large parts that cancel. In our repeats of gradients over 0.3 × 10²¹ V/m² that passed our other checks, our DFT code's and VASP's sizes differed by over a quarter at 3 of 36 sites of Pd and 12 of 55 of Pt.", "At Rh, Pd2 and Pd3, a coarser mesh of k-points may change the gradient by up to a quarter, or by 0.04 × 10²¹ V/m² where it is small."]}, "run_times": {"this_property": ["Our DFT code, r²SCAN single point with electric field gradients (12 atoms, 1,050 k-points): 20 s on 16 vCPUs (AMD EPYC).", "Our DFT code, r²SCAN single point with electric field gradients (12 atoms, 540 k-points): 31 s on 4 vCPUs (AMD EPYC).", "Together these used 7.4 vCPU-minutes."]}}